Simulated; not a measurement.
{"formula": "V2AlC", "space_group": "P6_3/mmc", "property": "vacancy", "of": {"defect": "Al vacancy", "charge": 0}, "method": {"name": "r²SCAN supercell, relaxed in a fixed cell", "program": "dft", "known_error": "In 25 pure metals the vacancy's energy was 0.3 eV from the measured one on average and up to 1.1 eV off; no alloy or metallic compound was checked, and of magnetic compounds only two oxides, whose O vacancies were 0.3 and 0.9 eV too high."}, "notes": ["It is in a supercell of 96 atoms that repeats every 10.0 Å.", "In the compound the chemical potential of Al is at most its element's, and wherever it is lower, the vacancy costs less by as much."], "values": {"formation_energy_with_its_atom_put_in_its_element_eV": 2.99, "the_same_with_no_atom_moved_eV": 3.11, "element_as": "fcc Al (space group Fm-3m)", "change_of_net_moment_muB": 0.0}, "structure": {"cell": {"a": 2.885, "c": 13.117}, "sites": [["V", "4f", "1/3", "2/3", 0.5856], ["Al", "2c", "1/3", "2/3", 0.25], ["C", "2a", 0, 0, 0]], "relaxed_in": "r²SCAN", "starting_structure": "a calculated one from the Materials Project"}, "ground_state": {"method": "r²SCAN", "program": "dft", "energy_above_hull_meV_per_atom": 0, "magnetic_order": "none"}, "notes_on_the_results": {"notes": ["Relaxing moves the nearest atoms: 6 V by 0.01 Å outwards on average; 6 Al by 0.07 Å inwards on average.", "A learned potential (PET-OMat) gave DFT its first guess, and found no other low minimum by pushing the atoms around this vacancy."]}, "run_times": {"this_property": ["The learned potential PET-OMat, relaxations of a supercell with a vacancy (95 atoms, 1 defect position): 27 s on 16 vCPUs (Intel Xeon).", "r²SCAN relaxation in a fixed cell, 2 runs (18 k-points, 4 steps): 3.0 min (95 atoms) and 6.7 min (96 atoms) on 16 vCPUs (AMD EPYC).", "r²SCAN single point, 4 runs (95 atoms): from 43 s (18 k-points) to 7.3 min (18 k-points, spin-polarised) on 16 vCPUs (AMD EPYC), summing to 15 min.", "r²SCAN single point, 2 runs (8 atoms): 2 s (216 k-points) and 5 s (2,160 k-points) on 4 vCPUs (AMD EPYC).", "Together these used 6.6 vCPU-hours.", "Its runs, timed or not, include those on the perfect crystal, but not any shared ones behind its element's energy."]}}